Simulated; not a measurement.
{"fragment": "MoCl5", "formula": "MoCl5", "face": "Mo(110)", "about": "Part of a network of reactions for the thermal atomic layer deposition of Mo on itself. The slab was cut from the crystal at rev-vdW-DF2's lattice (a = 3.149 Å), and is 6.7 Å thick, with its lowest 50% of atoms held. In rev-vdW-DF2's tests of this slab with Cl, CO and an adatom, a finer k-mesh than the energies' moved an energy of adsorption by up to 0.03 eV (1.5%), a wider cell (where the site was the same) by 0.02 eV (0.8%), and more held layers by 0.02 eV (0.9%), where the percentages are of those energies' mean size. ", "method": "Plane-wave PAW DFT. rev-vdW-DF2 made the structures and vibrations, from starts that learned potentials proposed, and r²SCAN+rVV10, optB88-vdW and RPBE are single points on those structures. optB88-vdW is close kin to rev-vdW-DF2, so their agreement shows little, and RPBE has no dispersion, so it binds large fragments too weakly. A star marks what is adsorbed. Each fragment is alone in its cell on a clean face, where a film that grows is crowded and rough. Energies are electronic, with no zero-point energy unless they say so. The slab is Mo64, with its lowest 32 atoms held, in a cell of 1.12 nm² by 25 Å, with a dipole correction. Its k-mesh is 2×2 shifted for structures and 3×3 for energies, which are extrapolated from a Gaussian smearing of 0.2 eV. Each energy had a search for lower electronic states. rev-vdW-DF2's also tested for a magnet, and the other methods have spin only where it found one. Free molecules and solids were relaxed in rev-vdW-DF2 too, in cells and meshes of their own, and each method has one cutoff for them and the slab. Atoms count as bonded within 1.22 times the sum of their covalent radii plus 0.1 Å, and hollows of different stacking aren't told apart. Wavenumbers are with the slab held still, so by the reduced mass the stretch of a bond to one of its atoms is too low, by up to about half where that atom is much the lighter.", "search": "The learned potential PET-MAD relaxed 64 starts, which were made by bringing the free molecule down onto the face, and as that could put its centre on the slab, 48 more that were docked. It then tried 32 changes to the lowest. Another learned potential relaxed 96 more starts. DFT relaxed 4 of the proposed structures.", "known_errors": ["Against 9 binding energies of H, O and small molecules on Ru, Rh and Ir, derived from measurements, the mean absolute error was 0.33 eV (29% of the mean size) in rev-vdW-DF2, 0.49 (43%) in r²SCAN+rVV10, 0.33 (29%) in optB88-vdW and 0.29 (25%) in RPBE. In rev-vdW-DF2, all of them were too strong. RPBE's error is mostly that of NH₃ and two alkanes, which it binds too weakly or not at all. In rev-vdW-DF2, 7 differences between them of over 0.2 eV (0.61 on average) were 25% off, and 100% had the right sign. So rev-vdW-DF2 missed our pass mark (0.2 eV and 25%, with differences under 50% off and 85% right in sign). Trends between faces are barely tested. No measured case had a halogen, a precursor or a large ligand, or was on Mo or a compound.", "In all 26 whole reactions that were checked against tabulated enthalpies (of metal halides, carbonyls and RuO₄), all four methods put the way from the gaseous precursor to the film too far uphill, by a mean 1.6 to 1.9 eV a molecule (47% to 57% of the mean size). Their spread doesn't show this error, and how it's shared among the steps is unknown.", "A random 75 early fragments were searched again, about three times as hard and from another seed. In rev-vdW-DF2 that found a state over 0.1 eV lower (3% of a mean formation energy) in 6 of them, by at most 0.8 eV. The larger ones among them had had about 50 to 65 starts on PET-MAD, where later ones have 112."], "first_starts_that_became_something_else_on_PET-MAD": {"MoCl2* + 3 Cl*": 29, "MoCl* + 4 Cl*": 16, "MoCl3* + 2 Cl*": 14, "MoCl4* + Cl*": 3}, "adsorption_energy_eV": {"reaction": "MoCl5(g) → MoCl5*", "unpaired_electrons_in_the_gas": 1, "rev-vdW-DF2": -6.33, "r²SCAN+rVV10": -6.95, "optB88-vdW": -6.17, "RPBE": -4.09, "range": "2.86 eV, 49% of their mean size (0.78 eV without RPBE)", "signs": "agree"}, "formation_energy_eV": {"reaction": "Mo(solid) + 5 HCl(g) → MoCl5* + 2.5 H2(g)", "rev-vdW-DF2": -7.0, "r²SCAN+rVV10": -7.72, "optB88-vdW": -7.2, "RPBE": -4.58, "range": "3.14 eV, 47% of their mean size (0.72 eV without RPBE)", "signs": "agree"}, "desorption": {"about": "Whole, by detailed balance with an ideal gas, assuming that every collision sticks with no barrier, on 15 sites a nm². It may react sooner. The adsorbate's atoms vibrate harmonically on a rigid slab, with imaginary modes and those under 50 cm⁻¹ raised to that, which understates the entropy of what is loosely bound.", "°C": [200, 300, 400], "rev-vdW-DF2_zero_point_change_on_adsorbing_eV": 0.01, "free_energy_of_adsorption_at_10_Pa_eV": {"rev-vdW-DF2": [-4.9, -4.61, -4.33], "r²SCAN+rVV10": [-5.52, -5.23, -4.95], "optB88-vdW": [-4.74, -4.45, -4.17], "RPBE": [-2.66, -2.37, -2.09]}, "log10_rate_constant_per_s": {"rev-vdW-DF2": [-48.5, -36.9, -28.8], "r²SCAN+rVV10": [-55.1, -42.4, -33.4], "optB88-vdW": [-46.8, -35.5, -27.6], "RPBE": [-24.6, -17.2, -12.0], "range": [30.5, 25.2, 21.4], "range_without_RPBE": [8.3, 6.9, 5.8]}}, "in_rev-vdW-DF2": {"bonded": "Mo to 4 Mo; Cl to 3 Mo (×4)", "bonds_to_the_slab_Å": {"Mo1–Mo(s)": [2.6, 2.6, 2.84, 2.85], "Cl2–Mo(s)": [2.58, 2.65, 2.75], "Cl3–Mo(s)": [2.58, 2.65, 2.77], "Cl4–Mo(s)": [2.58, 2.64, 2.77], "Cl5–Mo(s)": [2.58, 2.65, 2.75]}, "own_bonds_Å": {"Mo1–Cl2": 2.52, "Mo1–Cl3": 2.52, "Mo1–Cl4": 2.52, "Mo1–Cl5": 2.52, "Mo1–Cl6": 2.38}, "bader_charge_e": -1.92, "bader_charges_e": {"Mo1": 0.92, "Cl2": -0.57, "Cl3": -0.57, "Cl4": -0.57, "Cl5": -0.57, "Cl6": -0.57}, "work_function_eV": {"clean": 4.84, "with_it": 5.33}, "d_band_centre_of_the_bonded_atoms_when_clean_eV": -0.21, "largest_move_of_a_slab_atom_Å": 0.18, "wavenumbers_cm-1": "34 72 75 87 97 112 135 145 164 186 196 199 203 204 214 241 251 342", "poses_and_their_eV_above_it_on_the_structures_mesh": [["Mo to 4 Mo; Cl to 3 Mo (×4)", 0.0], ["Mo to 4 Mo; Cl to 3 Mo (×2); Cl to 1 Mo (×2)", 0.11]], "structure_Å": "Mo1 0.00 0.00 2.04; Cl2 2.50 0.36 2.13; Cl3 -2.50 -0.35 2.13; Cl4 -0.51 2.47 2.13; Cl5 0.50 -2.47 2.13; Cl6 0.00 0.00 4.42; Mo(s) 1.74 -1.23 0.14; Mo(s) 0.99 1.38 0.07; Mo(s) -0.97 -1.39 0.07; Mo(s) -1.73 1.22 0.14; Mo(s) 3.70 1.28 0.04; Mo(s) -3.68 -1.29 0.04; Mo(s) -0.01 3.90 0.04; Mo(s) 0.03 -3.91 0.04"}, "doubts": ["Some of these results are doubtful; see the notes after them."], "notes_on_the_results": {"doubts": ["In DFT 2 of its 4 starts didn't stay whole, and the lowest of those became MoCl* + 4 Cl*, so this minimum may be a high and short-lived one, whose energy is no guide to how strongly the face binds it."]}, "run_times": ["a search for a fragment's poses with the learned potential PET-MAD (70 atoms): 334 s on 16 vCPUs (AMD EPYC).", "relaxations with a learned potential, and not DFT (70 atoms): 21 s on one shared H100.", "rev-vdW-DF2 relaxation of a slab, 5 runs (64 to 70 atoms): 29 to 201 s each on 16 vCPUs (AMD EPYC).", "rev-vdW-DF2 single point on a slab, with a search for lower electronic states, 3 runs (64 to 70 atoms): 20 to 406 s each on 16 vCPUs (AMD EPYC).", "r²SCAN+rVV10 single point on a slab, with a search for lower electronic states, 2 runs (64 to 70 atoms): 166 to 169 s each on 16 vCPUs (AMD EPYC).", "optB88-vdW single point on a slab, with a search for lower electronic states, 2 runs (64 to 70 atoms): 41 to 47 s each on 16 vCPUs (AMD EPYC).", "RPBE single point on a slab, with a search for lower electronic states, 2 runs (64 to 70 atoms): 35 to 45 s each on 16 vCPUs (AMD EPYC).", "rev-vdW-DF2 force constants of an adsorbate by finite differences in the DFT code (70 atoms): 442 s on 16 vCPUs (AMD EPYC)."]}